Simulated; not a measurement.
{"formula": "Li2LaAlO4", "space_group": "I-42m", "property": "effective masses", "method": {"name": "r²SCAN without spin–orbit coupling or phonons, as the bare bands' conductivity masses, averaged over each edge's carriers at 300 K", "program": "The DFT code and BoltzTraP2 26.3.1", "known_error": "In our tests against HSE06 with spin–orbit coupling, r²SCAN's mean masses were 8% off for the electrons of 12 semiconductors and 13% off for the holes of nine, which were mostly too light."}, "notes": ["A carrier's mass is the harmonic mean over directions.", "The distance to the next band is the least at one k-point, among the states within 0.1 eV of the edge.", "Coordinates of k are in the reciprocal axes of the conventional cell.", "The remaining notes are on the crystal's structure and ground state.", "The gap in r²SCAN is typically 20 to 30% too narrow, by our tests."], "caution": "Some of these results are doubtful; see the notes after them.", "structure": {"cell": {"a": 5.196, "c": 6.659}, "sites": [["Li", "4d", 0, 0.5, 0.25], ["La", "2a", 0, 0, 0], ["Al", "2b", 0, 0, 0.5], ["O", "8i", 0.1988, 0.1988, 0.3491]], "relaxed_in": "r²SCAN", "starting_structure": "a calculated one from the Alexandria database"}, "values": {"electron_mass_mₑ": 1.3, "electron_masses_by_direction_mₑ": {"in the ab plane": 1.4, "along c": 1.1}, "electron_density_of_states_mass_mₑ": 1.2, "effective_density_of_conduction_states_at_300_K_per_cm3": 3.2e+19, "conduction_bottom_at": "Γ", "distance_to_the_next_conduction_band_eV": 0.13, "hole_mass_mₑ": 2.4, "hole_masses_by_direction_mₑ": {"in the ab plane": 2.5, "along c": 2.1}, "hole_density_of_states_mass_mₑ": 3.4, "effective_density_of_valence_states_at_300_K_per_cm3": 1.6e+20, "valence_top_at": "zone-boundary point k = (0, 0, 1)", "distance_to_the_next_valence_band_eV": 0.27}, "ground_state": {"method": "r²SCAN", "program": "dft", "energy_above_hull_meV_per_atom": 23, "magnetic_order": "none"}, "notes_on_the_results": {"notes": ["HSE06 puts the conduction bottom near k = (0.14, 0, 0), so the electrons' masses may differ from these."]}, "run_times": {"this_property": ["r²SCAN single point with band energies, 5 runs (8 atoms, 5×5×5 k-mesh): from 13 s (bands at 66 k-points) to 30 s (bands at 284 k-points) on 4 vCPUs (Intel Xeon), summing to 1.8 min.", "BoltzTraP2, band interpolation and Boltzmann transport (8 atoms, 8 bands, 564 irreducible k-points): 12 s on 4 vCPUs (Intel Xeon).", "Together these used 7.8 vCPU-minutes."]}}